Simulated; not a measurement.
{"formula": "Ag2Rh2TiS6", "space_group": "C2/m", "property": "relaxed structure and formation energy", "method": {"name": "r²SCAN", "program": "dft", "known_error": "On compounds other than oxides and halides in our tests, it missed measured formation enthalpies by 0.06 eV per atom and volumes by 1.6% on average. Its competing phases and elements may have used any of our builds. Put on one zero, their energies agreed within 0.13 meV per atom in nine of ten, but about one magnetic run in fifty ended in another state."}, "notes": ["A learned potential took the relaxation's first steps, and DFT finished it. No distortion of lower symmetry was looked for, except any that an order of spins or orbitals brings, so the crystal may be unstable against one.", "The hull is built from a list of measured and predicted phases of these elements, in the same method. Most of those were relaxed by a learned potential and then loosely by DFT, which in a few left the potential's cell as it was.", "In our tests the cohesive energies of 22 transition metals missed by 0.4 eV per atom on average, and a compound carries its elements' errors in proportion.", "A label such as S1 counts that element's sites, in the structure's order.", "Our list of phases has no other structure of this formula, so none was compared.", "r²SCAN puts Cu's and Ag's filled d levels too high, so such a compound's gap is typically 0.6 to 1.1 eV too narrow, and can close."], "caution": "Some of these results are doubtful; see the notes after them.", "structure": {"cell": {"a": 6.033, "b": 10.196, "c": 7.535, "beta": 117.27}, "sites": [["Ag", "4g", 0, 0.3223, 0], ["Rh", "4h", 0, 0.3323, 0.5], ["Ti", "2c", 0, 0, 0.5], ["S", "4i", 0.4509, 0, 0.7073], ["S", "8j", 0.0588, 0.1723, 0.2987]], "relaxed_in": "r²SCAN", "before_relaxation": {"source": "a calculated one from the Alexandria database", "space_group": "C2/m", "cell": {"a": 6.092, "b": 10.069, "c": 7.481, "beta": 111.98}, "sites": [["Ag", "4g", 0, 0.3129, 0], ["Rh", "4h", 0, 0.332, 0.5], ["Ti", "2c", 0, 0, 0.5], ["S", "4i", 0.4217, 0, 0.7059], ["S", "8j", 0.0873, 0.1722, 0.3042]]}}, "values": {"formation_energy_eV_per_atom": -0.683, "energy_above_hull_meV_per_atom": 64, "cohesive_energy_eV_per_atom": 4.23, "band_gap_eV": 0.56, "gap_is_direct": false, "least_direct_gap_eV": 0.84, "density_g_per_cm3": 5.33, "volume_Å3_per_atom": 18.73, "magnetic_order": "none", "dimensions_of_bonding": 3, "is_polar": false, "nearest_neighbours_Å": {"Rh–S": 2.36, "Ti–S": 2.44, "Ag–S": 2.61}, "neighbours": {"Ag": "6 S (2 at 2.61, 2 at 2.76 and 2 at 3.08 Å) and 2 Ag at 3.36 Å", "Rh": "6 S (2 at 2.36, 2 at 2.38 and 2 at 2.42 Å) [RhS₆ octahedron]", "Ti": "6 S (2 at 2.44 and 4 at 2.45 Å) [TiS₆ octahedron]", "S1": "2 Rh at 2.42 Å, 1 Ti at 2.44 Å and 2 Ag at 2.76 Å", "S2": "2 Rh at 2.36 and 2.38 Å, 1 Ti at 2.45 Å and 2 Ag at 2.61 and 3.08 Å"}, "shortest_distances_of_other_pairs_Å": {"Rh–Ti": 3.39, "Rh–Rh": 3.42, "Ag–Rh": 3.77}, "lowest_mixture_of_other_formulas": [{"formula": "AgRhS2", "space_group": "P2_1/m", "share_of_atoms": 0.727, "formation_energy_eV_per_atom": -0.466, "structure_is_from": "OQMD"}, {"formula": "TiS2", "space_group": "P-3m1", "share_of_atoms": 0.273, "formation_energy_eV_per_atom": -1.498, "structure_is_from": "the Materials Project"}], "energy_above_that_mixture_meV_per_atom": 64}, "notes_on_the_results": {"notes": ["With a gap as narrow as this crystal's, r²SCAN can put the wrong valley lowest, as it does in Ge.", "In a separate calculation of its elastic constants at 0 K, a strain lowered the structure's energy, so it came out mechanically unstable. These values are for it undistorted.", "Through its 6 S, Ag shares edges with 3 Ag, 4 Rh and 2 Ti, and corners with 4 Rh and 2 Ti. Through its 6 S, Rh shares edges with 4 Ag, 3 Rh and 3 Ti, and corners with 4 Ag. Through its 6 S, Ti shares edges with 4 Ag and 6 Rh, and corners with 4 Ag.", "The formation energy is relative to fcc Ag, fcc Rh, ω-Ti (lower in r²SCAN than its usual form) and orthorhombic S₈.", "No moments survive from a start with parallel spins.", "The band gap is indirect, from a point near k = (0.23, 0, −0.57) to a point near k = (0, 0.48, 0). The least direct gap lies at a point near k = (0.03, 0.55, 0). Here k is in the reciprocal axes of the conventional cell."]}, "run_times": {"relaxation_and_ground_state": ["The learned potential PET-MAD, first guess at the structure, which DFT may not use (11 atoms): 12 s on 4 vCPUs (AMD EPYC).", "r²SCAN single point, 3 runs (11 atoms): from 13 s (45 k-points, spin-polarised) to 15 s (192 k-points) on 4 vCPUs (AMD EPYC), summing to 41 s.", "r²SCAN relaxation, 2 runs (11 atoms, 100 k-points): 6 s (2 steps) and 13 s (8 steps) on 16 vCPUs (AMD EPYC).", "r²SCAN single point with band energies (11 atoms, 108 k-points, bands at 198 k-points): 13 s on 16 vCPUs (AMD EPYC).", "r²SCAN single point with band energies, 2 runs (11 atoms, 108 k-points): 13 s (bands at 17 k-points) and 18 s (bands at 62 k-points) on 4 vCPUs (AMD EPYC).", "Together these used 14 vCPU-minutes."]}}